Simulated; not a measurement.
{"formula": "La2Ag2O2TeSe", "space_group": "P4mm", "property": "point defect", "of": {"defect": "Zr on La's site", "site": ["La", "1b", 0.5, 0.5, 0.5995]}, "method": {"name": "r²SCAN supercell at one k-point, searched from several starting structures in PBEsol, relaxed in VASP, given its energies by single points in our DFT code, corrected for its size, and set against HSE06's band edges", "program": "VASP 6.6.1 for the supercells' structures, with our DFT code for their energies, our DFT code for the band edges and the permittivity, and pydefect 0.10.1 for the correction", "known_error": "Twenty donors' levels were 0.15 eV from measured ones on average, but the seven deeper than 0.1 eV were 0.4 off and the worst 1.4; formation energies were 0.5 eV off for Schottky and Frenkel pairs, nearly all in halides, and a like calculation of neutral oxygen vacancies was 0.8 eV off. All those tests but the oxygen vacancies' had VASP's energies for the supercells, and not our DFT code's. The cells weren't relaxed again in our DFT code, which would usually change the energies only slightly. A capture's relaxation and emission peak are more sensitive to that."}, "notes": ["Where Zr has a partly filled d or f shell, its levels are less sure, since r²SCAN misplaces such a shell.", "O₂ is taken as no richer than at 1000 K and 1 bar, and all else is at 0 K.", "Only the nearest neighbours are listed, so longer bonds may be left out.", "The remaining notes are on the crystal's structure and ground state.", "r²SCAN puts Cu's and Ag's filled d levels too high, so such a compound's gap is typically 0.6 to 1.1 eV too narrow, and can close.", "With spin–orbit coupling a gap in r²SCAN is usually too narrow, so it needn't be nearer the real one than the gap without."], "structure": {"cell": {"a": 4.183, "c": 9.701}, "sites": [["Ag", "2c", 0.5, 0, 0], ["La", "1a", 0, 0, 0.3555], ["La", "1b", 0.5, 0.5, 0.5995], ["O", "2c", 0.5, 0, 0.4788], ["Te", "1a", 0, 0, 0.7943], ["Se", "1b", 0.5, 0.5, 0.1888]], "relaxed_in": "r²SCAN", "starting_structure": "a calculated one from the Open Quantum Materials Database"}, "values": {"host_band_gap_eV": 2.05, "stable_charges": [1, 0], "transition_levels": [{"charges": "+1/0", "above_valence_band_eV": 1.78, "below_conduction_band_eV": 0.26}], "formation_energy_with_fermi_level_at_valence_band_top_eV": {"+1": 0.24, "0": 2.02, "-1": 4.13}, "formation_energy_with_fermi_level_in_mid_gap_eV": 1.26, "growth_for_these_energies": {"favours_the_defect": "most", "chemical_potentials_from_elements_at_0_K_eV": {"Zr": -4.45, "La": -4.75}, "in_equilibrium_with": ["elemental Ag", "solid LaAgOSe from OQMD", "solid LaAgOTe from OQMD", "solid Ag₂Te from our own calculations", "solid La₂Se₃ (structure by analogy)", "solid ZrO₂ from the Materials Project"]}, "unpaired_electrons": {"+1": 0, "0": 1}, "capture_of_a_carrier": {"charge_before": 0, "captures": "hole", "zero_phonon_line_eV": 1.78, "relaxation_energy_eV": 0.33, "mean_phonon_energy_meV": 48, "huang_rhys_factor": null, "classical_barrier_to_nonradiative_capture_eV": null, "emission_peak_if_radiative_eV": 1.46, "emission_width_at_300_K_eV": 0.35}}, "ground_state": {"method": "r²SCAN", "program": "our DFT code", "energy_above_hull_meV_per_atom": 3, "magnetic_order": "none"}, "notes_on_the_results": {"notes": ["Charges from +1 to −1 were calculated, in a supercell of 64 atoms whose images lie 11.8 Å apart. There, at one mean-value k-point, away from Γ, VASP relaxed ten defect structures with PBEsol, and then, with r²SCAN, the best at each charge that the defect held. A relaxation stops, often at its first step in the second functional, once it is predicted to gain under 4 meV more in the first or 8 meV in the second, and that gain is counted. One that runs out of steps may have up to 50 meV left. The size correction (after Kumagai and Oba) uses a static permittivity of 17 to 23 by axis. Of two sites it is on the one that is lowest at a charge of +1, by 0.28 eV in PBEsol. Its other charges were started only there, and on another site its levels may differ.", "Aligned by the mean electrostatic potential, HSE06's valence-band top lies 0.32 eV below r²SCAN's, and its conduction-band bottom 0.10 eV above r²SCAN's, whose gap is 1.62 eV with the supercell's settings. These values leave out spin–orbit coupling, which narrows the ground state's gap by 0.19 eV. Unless it is said below, a deep level stays put while those edges move, so its depth changes by that edge's shift.", "The formation energies and levels are from single points in our DFT code with r²SCAN, at the same k-point, on the structures that VASP relaxed: the perfect cell's and the defect's at charges of +1, 0 and −1. The elements' energies are our DFT code's too, as the chemical potentials are. The structures, the spins, the orbitals that decide which states count and the relaxation that follows a capture are VASP's. So are r²SCAN's own gap and band edges above.", "No negative state was found to be stable in the gap (though the crossing (0/−1) lies only 0.06 eV inside the conduction band).", "At a charge of +1, it has 4 O at 2.08 Å, where La had 4 O at 2.40 Å, and lies 0.4 Å off the site. At a charge of 0, with one unpaired electron and 69% of the atoms' spin on one Zr, it has 4 O at 2.10 Å, where La had 4 O at 2.40 Å, and lies 0.5 Å off the site.", "At a charge of −1 it or the atoms near it can rearrange, but the best such structure that was found misses being stable by 0.06 eV where it comes nearest: it has 4 O at 2.09 Å and 1 Se at 2.85 Å, where La had 4 O at 2.40 Å, and lies 0.6 Å off the site.", "These energies put the crystal 3 meV per atom above its competing phases of other formulas, which is within the functional's error, so it is taken as level with them, which narrows the chemical potentials' range or fixes them.", "At a charge of 0 the defect can capture a hole from the valence-band top, which frees 1.78 eV. The atoms then move, by 2.6 amu^½ Å in mass-weighted distance, and give 0.33 eV to phonons, so the emission peaks at 1.46 eV. Of that relaxation, 0.13 eV is the correction for the cell's size, mostly for the ions' polarisation beyond it. The motion and its forces are only those within the cell. By the forces that set off that motion, the phonons' mean energy is 48 meV. That makes the band 0.30 eV wide at half its height in the cold, and 0.35 eV at 300 K. The classical barrier to capture and the Huang–Rhys factor are too sensitive to the small forces that were left on the initial structure to be given. Any error in HSE06's gap passes into these energies. Stiff modes rule the phonons' mean energy, so a Huang–Rhys factor made from it would be a lower bound. This isn't the light of a transition within Zr's own d or f shells, which wasn't calculated. In our tests in GaN, this method's emission peaks were 0.15 to 0.9 eV too low."]}, "run_times": {"this_property": ["Our DFT code, r²SCAN single point (8 atoms, 64 k-points): 11 s on 4 vCPUs (AMD EPYC).", "Our DFT code, HSE06 single point with band energies (8 atoms, 64 k-points, bands at 1 k-point): 46 s on 16 vCPUs (AMD EPYC).", "Our DFT code, r²SCAN single point with band energies (8 atoms, 147 k-points, bands at 4 k-points): 12 s on 4 vCPUs (AMD EPYC).", "Our DFT code, r²SCAN DFPT Γ-point phonons, permittivity and Born charges with their ground state (8 atoms, 100 k-points, further k-points of its own for the field's response): 39 s on 16 vCPUs (AMD EPYC).", "pydefect, finite-size charge corrections, 13 runs: 2 to 3 s each on 4 vCPUs (AMD EPYC), summing to 28 s.", "Our DFT code, r²SCAN single point, 4 runs (64 atoms, 1 k-point): from 32 s (charged cell) to 5.3 min (spin-polarised) on 4 vCPUs (Intel Xeon), summing to 7.2 min.", "Its runs, timed or not, include those on the perfect crystal, and any on an element, but not those behind its hull of competing phases."]}}